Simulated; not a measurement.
{"formula": "RbTlRhF6", "space_group": "P312", "property": "magnetic ground state among collinear orders", "method": {"name": "r²SCAN", "program": "dft", "known_error": "On insulators without a U in our tests, it told rightly whether a magnet has a net moment or is an antiferromagnet in 124 of 135, missed measured ordered moments by 0.4 μB on average, and gave an order to 9 of 22 that really have none. Its competing phases and elements may have used any of our builds. Put on one zero, their energies agreed within 0.13 meV per atom in nine of ten, but about one magnetic run in fifty ended in another state."}, "notes": ["The moments are spins alone, and a site's is that within a sphere whose radius is about 0.4 of its atom's shortest bond. That holds only a third to three quarters of a 4d or 5d ion's spin.", "The values with spin–orbit coupling rest on a further run, with no atom moved and the spins started along c. All the others leave it out.", "The magnetic orders were compared without spin–orbit coupling, which is strong on Rh, and can change which is lowest."], "caution": "Some of these results are doubtful; see the notes after them.", "structure": {"cell": {"a": 6.218, "c": 5.373}, "sites": [["Rb", "1a", 0, 0, 0], ["Tl", "1d", "1/3", "2/3", 0.5], ["Rh", "1f", "2/3", "1/3", 0.5], ["F", "6l", 0.408, 0.0761, 0.7022]], "relaxed_in": "r²SCAN", "starting_structure": "a calculated one from the Alexandria database"}, "values": {"magnetic_order": "antiferromagnetic", "kind_of_order_is_decided_in_this_method": true, "net_moment_μB_per_formula_unit": 0.0, "site_moments_μB": {"Tl": [0.09, -0.09], "Rh": [0.37, -0.37], "F": [0.06, -0.06]}, "with_spin_orbit": {"sizes_of_spin_moments_μB": {"Rh": 0.36}}, "without_it_on_the_same_k_points": {"sizes_of_spin_moments_μB": {"Rh": 0.37}}, "list_of_orders": [{"order": "the ground state's order (spins opposed in all of the Rh–Rh pairs at 5.37 Å and none at 6.22 Å)", "energy_meV_per_magnetic_atom": -1.4}, {"order": "spins opposed in half of the Rh–Rh pairs at 5.37 Å and none at 6.22 Å", "energy_meV_per_magnetic_atom": -0.7}, {"order": "parallel spins", "energy_meV_per_magnetic_atom": 0}, {"order": "spins opposed in all of the Rh–Rh pairs at 5.37 Å and 1/3 at 6.22 Å", "energy_meV_per_magnetic_atom": 11.4}]}, "ground_state": {"method": "r²SCAN", "program": "dft", "energy_above_hull_meV_per_atom": 65}, "notes_on_the_results": {"notes": ["By their coarse meshes of k-points, the list's energies can be several meV off.", "Spins are opposed in all of the Rh–Rh pairs at 5.37 Å and in none at 6.22 Å. The spins form alternating (001) layers, 5.4 Å apart.", "This is the lowest state found from seven collinear starts. The list's distances and energies, per Rh, are from rougher runs with fewer k-points, on the structure relaxed from parallel spins. With the full k-points, and relaxed only where that promised a gain, this state lies 1.4 meV per Rh below parallel spins. Relaxing this order promised next to no gain, so its structure is the one to which the parallel start relaxed. The list leaves out further states, from +23 up.", "Without a U, the gap in r²SCAN of a compound with moments on an open d shell can be several times too narrow."]}}